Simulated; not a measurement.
{"formula": "Zr4GaC2", "space_group": "Cmcm", "property": "relaxed structure and formation energy", "method": {"name": "r²SCAN", "program": "dft", "known_error": "On alloys and other crystals with few anions or none in our tests, it missed measured formation enthalpies by 0.05 eV per atom and volumes by 1.5% on average. Its competing phases and elements may have used any of our builds. Put on one zero, their energies agreed within 0.13 meV per atom in nine of ten, but about one magnetic run in fifty ended in another state."}, "notes": ["A learned potential took the relaxation's first steps, and DFT finished it. No distortion of lower symmetry was looked for, except any that an order of spins or orbitals brings, so the crystal may be unstable against one.", "The hull is built from a list of measured and predicted phases of these elements, in the same method. Most of those were relaxed by a learned potential and then loosely by DFT, which in a few left the potential's cell as it was.", "In our tests the cohesive energies of 22 transition metals missed by 0.4 eV per atom on average, and a compound carries its elements' errors in proportion.", "The states at the Fermi level are averaged over about 0.1 eV.", "A label such as Zr1 counts that element's sites, in the structure's order.", "The formation energy is relative to ω-Zr (lower in r²SCAN than its usual form), α-Ga and graphite.", "Our list of phases has no other structure of this formula, so none was compared."], "values": {"formation_energy_eV_per_atom": -0.825, "energy_above_hull_meV_per_atom": 30, "cohesive_energy_eV_per_atom": 6.66, "band_gap_eV": 0.0, "states_at_fermi_level_per_eV_per_atom": 0.47, "unenhanced_sommerfeld_coefficient_mJ_per_K2_per_mol_of_atoms": 1.1, "density_g_per_cm3": 6.6, "volume_Å3_per_atom": 16.49, "magnetic_order": "none", "dimensions_of_bonding": 3, "is_polar": false, "nearest_neighbours_Å": {"Zr–C": 2.29, "Zr–Ga": 2.72}, "neighbours": {"Zr1": "4 C at 2.42 Å, 2 Ga at 3.22 Å and 12 Zr at 3.24 to 3.53 Å", "Zr2": "2 C at 2.36 Å (146° apart), 2 Ga at 2.72 Å and 10 Zr (4 at 3.21, 2 at 3.42 and 4 at 3.53 Å)", "Zr3": "3 C (1 at 2.29 and 2 at 2.30 Å), 2 Ga at 2.82 Å and 10 Zr at 3.07 to 3.44 Å", "Ga": "8 Zr (2 at 2.72, 4 at 2.82 and 2 at 3.22 Å)", "C": "6 Zr at 2.29 to 2.42 Å [CZr₆ octahedron, angles 84 to 96°]"}, "shortest_distances_of_other_pairs_Å": {"Ga–Ga": 3.42}, "lowest_mixture_of_other_formulas": [{"formula": "Zr6GaC4", "space_group": "Cmcm", "share_of_atoms": 0.524, "formation_energy_eV_per_atom": -0.924, "structure_is_from": "Alexandria"}, {"formula": "Zr3GaC", "space_group": "Cmcm", "share_of_atoms": 0.476, "formation_energy_eV_per_atom": -0.78, "structure_is_from": "Alexandria"}], "energy_above_that_mixture_meV_per_atom": 30}, "structure": {"cell": {"a": 3.424, "b": 11.355, "c": 11.876}, "sites": [["Zr", "4a", 0, 0, 0], ["Zr", "4c", 0, 0.4239, 0.25], ["Zr", "8f", 0, 0.2621, 0.6068], ["Ga", "4c", 0, 0.1102, 0.25], ["C", "8f", 0, 0.3637, 0.0601]], "relaxed_in": "r²SCAN", "before_relaxation": {"source": "a calculated one from the Alexandria database", "space_group": "Cmcm", "cell": {"a": 3.432, "b": 11.411, "c": 11.912}, "sites": [["Zr", "4a", 0, 0, 0], ["Zr", "4c", 0, 0.4236, 0.25], ["Zr", "8f", 0, 0.2621, 0.6064], ["Ga", "4c", 0, 0.1096, 0.25], ["C", "8f", 0, 0.364, 0.0604]]}}, "notes_on_the_results": {"notes": ["Through its 4 C, Zr1 shares edges with 4 Zr, and corners with 12 Zr (Zr–C–Zr 94 to 176°). Through its 2 C, Zr2 shares corners with 10 Zr (Zr–C–Zr 87 to 167°). Through its 3 C, Zr3 shares edges with 3 Zr, and corners with 9 Zr (Zr–C–Zr 87 to 176°). That count leaves out Ga.", "The relaxed crystal is itself among the listed phases, one from Alexandria.", "No lower state came from starting with parallel spins."]}, "run_times": {"relaxation_and_ground_state": ["The learned potential PET-MAD, first guess at the structure, which DFT may not use (14 atoms): 14 s on 4 vCPUs (Intel Xeon).", "r²SCAN single point, 2 runs (14 atoms): 18 s (48 k-points, spin-polarised) and 21 s (180 k-points, light settings) on 4 vCPUs.", "r²SCAN single point, 3 runs (14 atoms): from 8 s (180 k-points, spin-polarised, light settings) to 9 s (450 k-points) on 16 vCPUs (AMD EPYC), summing to 25 s.", "r²SCAN relaxation (14 atoms, 192 k-points, 5 steps): 12 s on 16 vCPUs (AMD EPYC).", "r²SCAN single point with band energies (14 atoms, 192 k-points, bands at 198 k-points): 10 s on 16 vCPUs (AMD EPYC).", "Together these used 16 vCPU-minutes."]}}